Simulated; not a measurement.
{"formula": "ScSb", "space_group": "Fm-3m", "property": "Mössbauer parameters", "of": {"nucleus": "121Sb"}, "method": {"name": "r²SCAN+rVV10", "program": "dft", "known_error": "In our tests its isomer shifts missed 16 measured ones by 0.5 mm/s on average, and its quadrupole couplings missed 83 measured ones of various elements, three of them Sb's, by 10% in the median."}, "notes": ["The parameters are for atoms at rest.", "The isomer shift is against InSb, from the density at the nucleus by a straight line that is fitted to measured shifts. In our tests that line put InSb itself at +0.47 mm/s, and not at zero. How well it ranks similar crystals hasn't been tested.", "The values leave out spin–orbit coupling."], "structure": {"cell": {"a": 5.86}, "sites": [["Sc", "4a", 0, 0, 0], ["Sb", "4b", 0.5, 0.5, 0.5]], "relaxed_in": "r²SCAN+rVV10", "starting_structure": "a measured one from the Crystallography Open Database"}, "values": {"sites": {"Sb": {"isomer_shift_mm_per_s": 1.3, "quadrupole_coupling_mm_per_s": 0}}}, "ground_state": {"method": "r²SCAN+rVV10", "program": "dft", "energy_above_hull_meV_per_atom": 0, "magnetic_order": "none"}, "notes_on_the_results": {"notes": ["By Löwdin's projections, Sb's valence shell holds 1.61 s and 4.09 p electrons. These counts move charge from anions to cations, so they compare only between sites with like neighbours, and to about 0.03 electron. In a few test crystals an s electron was worth about −19 mm/s of shift, and a p electron +1."]}, "run_times": {"this_property": ["r²SCAN+rVV10 single point with electric field gradients (2 atoms, 27×27×27 k-mesh): 3 s on one H100 GPU.", "r²SCAN+rVV10 single point with electric field gradients (2 atoms, 20×20×20 k-mesh): 5 s on 4 vCPUs (Intel Xeon).", "r²SCAN+rVV10 single point (2 atoms, 16×16×16 k-mesh): 6 s on 4 vCPUs (Intel Xeon 6975P-C).", "Together these used 44 vCPU-seconds and 3 s of an H100."]}}